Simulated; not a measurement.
{"formula": "Mg5PtAu6", "space_group": "Immm", "property": "plasma frequency and Fermi velocity", "method": {"name": "r²SCAN", "program": "The DFT code and BoltzTraP2 26.3.1", "known_error": "In our tests on 28 metals, its plasma frequencies missed the measured ones by 13% in the median and were mostly too high, most of all in the magnets Fe and FeSn, at 1.7 and 2.6 times the measured."}, "notes": ["BoltzTraP2 interpolated the bands from 3112 irreducible k-points. The sums over the Fermi surface are at 300 K, without spin–orbit coupling. The plasma frequency is Drude's, unscreened. All electrons are taken to have one mean free path λ, which isn't calculated. Correlations that make electrons heavier are left out."], "values": {"plasma_frequency_eV": 6.22, "rms_fermi_velocity_1e5_m_per_s": 9.65, "resistivity_times_mean_free_path_1e-16_ohm_m2": 12.8, "lowest_plasma_frequency_eV": 5.79, "highest_plasma_frequency_eV": 6.65, "resistivity_times_mean_free_path_along_best_axis_1e-16_ohm_m2": 11.8, "resistivity_times_mean_free_path_along_worst_axis_1e-16_ohm_m2": 14.5}, "structure": {"cell": {"a": 4.367, "b": 7.158, "c": 13.1}, "sites": [["Mg", "2a", 0, 0, 0], ["Mg", "4i", 0, 0, 0.3507], ["Mg", "4j", 0.5, 0, 0.1744], ["Pt", "2d", 0.5, 0, 0.5], ["Au", "4h", 0, 0.2734, 0.5], ["Au", "8l", 0, 0.2401, 0.1686]], "relaxed_in": "r²SCAN", "starting_structure": "a calculated one from the Alexandria database"}, "ground_state": {"method": "r²SCAN", "program": "dft", "energy_above_hull_meV_per_atom": 47, "magnetic_order": "none"}, "notes_on_the_results": {"notes": ["The plasma frequency is 6.65 eV along a, 6.18 along b and 5.79 along c, with a root mean square of 6.22. On their own k-mesh, these sums have 0.27 states per eV and atom at the Fermi level.", "The resistivity times λ is 11.8 × 10⁻¹⁶ Ω m² along a, 12.4 along b and 14.5 along c, with a harmonic mean of 12.8."]}, "run_times": {"this_property": ["r²SCAN single point with band energies, 12 runs (12 atoms, 243 k-points): from 8 s (bands at 77 k-points) to 84 s (bands at 1,037 k-points) on 16 vCPUs, summing to 5.0 min.", "BoltzTraP2, band interpolation and Boltzmann transport, 5 runs (12 atoms, 6 bands): from 10 s (77 irreducible k-points) to 71 s (3,112 irreducible k-points) on 4 vCPUs (AMD EPYC), summing to 2.0 min.", "Together these used 87 vCPU-minutes."]}}